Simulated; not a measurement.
{"material": "amorphous As₂₈Ge₈Se₅₉S₅", "nominal_atomic_percent": {"As": 28.0, "Ge": 8.0, "S": 5.0, "Se": 59.0}, "how_its_cells_were_made": "A learned potential (a NEP) cooled 6 melts of about 100 atoms (starting temperature 1200 K) at 0.7 K/ps, under 0.3 GPa, and another, PET-MAD, annealed them. VASP, in r²SCAN+rVV10 without spin, then relaxed each glass's atoms and volume at 0 K. The melts were cooled under a load, which was chosen to bring six trial glasses near their measured densities. So fast a quench leaves more disorder than a real glass has, and the composition may really crystallise or unmix.", "cells": 6, "density": {"method": "The volume that VASP's r²SCAN+rVV10 gave after the learned potential's quench.", "known_error": "It was about 4% under the measured density in 32 chalcogenide glasses and films.", "g_per_cm3": 4.24}, "thermal_conductivity": {"method": "Calculated by the harmonic theory of Allen and Feldman, in r²SCAN+rVV10 without spin, by our plane-wave PAW DFT code. That relaxed each cell's atoms again at its volume, to 0.003 eV/Å, and found its force constants by perturbation theory, at 300 eV and Γ. They were interpolated to 4×4×4 wavevectors, with the long-ranged forces of the Born charges. A mode's diffusivity sums its couplings to the others by the heat flux, and we gave that sum's delta function a Gaussian's standard deviation of 0.39 to 0.41 meV, which is four spacings of the lower half of the modes. The modes have Bose–Einstein statistics, and the structure is frozen at every temperature. Anharmonicity, the long free paths of sound waves, any electrons' heat and a film's interfaces are left out.", "known_error": "It usually reads low, and it failed its check on changes. For about 35 chalcogenide glasses and films at room temperature, it gave a median of about 0.75 of the measured value, and 0.6 to 1.15 for eight in ten. Most bulk selenides read about 0.7, as did Ge₂Sb₂Te₅, the best-measured film, while one laboratory's films and two Te-rich glasses mostly read high. It followed the changes among bulk Ge–Ga–Se glasses, but among like tellurides it did worse than assuming none. Other temperatures are unchecked, and many such glasses soften or crystallise below 600 K.", "numerical_tests": "In tests on about ten chalcogenide cells, another k-point moved the value at 300 K by up to 4%, and the recommended 500 eV by about 1% at most. Leaving out the Born charges' forces lowered it by 2 to 6%. VASP's force constants, with our own sum, gave 7% more in one cell. Twice the atoms moved GeSe₂'s by −1 ± 3%.", "cautions": ["Some of these results are doubtful; see the notes after them."], "at_300_k_w_per_m_k": 0.146, "its_standard_error_over_the_cells": 0.004, "by_cell_at_300_k_w_per_m_k": {"1": 0.156, "2": 0.148, "3": 0.133, "4": 0.158, "5": 0.139, "6": 0.139}, "thermal_diffusivity_at_300_k_mm2_per_s": 0.109, "by_temperature_w_per_m_k": {"100 K": 0.131, "150 K": 0.139, "200 K": 0.143, "250 K": 0.144, "300 K": 0.146, "400 K": 0.147, "500 K": 0.147, "600 K": 0.147}, "notes_on_the_results": {"cautions": ["In cells 2 and 3, some interpolated modes away from Γ are imaginary, and are left out."]}}, "minimum_thermal_conductivity": {"method": "Cahill and Pohl's formula, for comparison, with the speeds of sound from Voigt's averages of VASP's r²SCAN+rVV10 elastic constants. For those a learned potential proposed how the ions follow a strain.", "known_error": "It reads high. For about 35 chalcogenides, the value at 300 K was a median 1.3 times the measured one, and 1.1 to 2.1 for eight in ten. Such cells' Young's moduli average about 14% under the measured ones, so the speeds are probably a little low.", "longitudinal_and_transverse_speeds_km_per_s": [2.16, 1.13], "at_300_k_w_per_m_k": 0.26, "at_high_temperature_w_per_m_k": 0.26}, "thermodynamics": {"method": "Our harmonic sums over the same r²SCAN+rVV10 modes of our DFT code, at constant volume.", "known_error": "They weren't checked against measurements. They leave out anharmonicity, expansion, the glass transition and the configurational entropy.", "heat_capacity_j_per_g_k": {"100 K": 0.226, "150 K": 0.271, "200 K": 0.294, "250 K": 0.307, "300 K": 0.314, "400 K": 0.322, "500 K": 0.326, "600 K": 0.328}, "vibrational_entropy_at_300_k_j_per_k_and_mole_of_atoms": 40.8, "zero_point_energy_mev_per_atom": 27.8}, "vibrations": {"method": "Our sums over the same harmonic r²SCAN+rVV10 modes and Allen–Feldman diffusivities of our DFT code, with the cells pooled. A participation ratio is 1 where all atoms share a mode's energy equally.", "known_error": "They weren't checked against measurements. In four cells of various glasses, VASP's wavenumbers agreed within about 5 cm⁻¹ (root mean square). So small a cell describes the lowest band poorly, and overstates a localised mode's participation ratio.", "columns": ["per cent of the modes", "their mean diffusivity in mm²/s", "per cent of the conductivity at 300 K", "their mean participation ratio at Γ", "per cent of the infrared intensity at Γ, by the Born charges of every cell"], "by_wavenumber_per_cm": {"0 to 20": [3.0, 0.439, 12.6, 0.46, 0.1], "20 to 40": [8.9, 0.278, 23.9, 0.48, 0.9], "40 to 60": [9.9, 0.2, 19.1, 0.46, 1.2], "60 to 80": [10.1, 0.159, 15.4, 0.43, 1.5], "80 to 100": [9.7, 0.114, 10.5, 0.41, 2.4], "100 to 120": [8.1, 0.081, 6.2, 0.37, 2.4], "120 to 140": [5.8, 0.048, 2.6, 0.28, 2.0], "140 to 160": [3.4, 0.018, 0.6, 0.14, 1.1], "160 to 180": [1.0, 0.009, 0.1, 0.05, 2.4], "180 to 200": [2.3, 0.013, 0.3, 0.08, 6.2], "200 to 220": [5.3, 0.034, 1.6, 0.14, 21.7], "220 to 240": [8.9, 0.036, 2.8, 0.2, 18.5], "240 to 260": [7.5, 0.03, 2.0, 0.18, 10.5], "260 to 280": [7.4, 0.027, 1.7, 0.16, 7.9], "280 to 300": [4.0, 0.014, 0.5, 0.09, 5.9], "300 to 320": [1.7, 0.01, 0.1, 0.04, 5.4], "320 to 340": [0.6, 0.004, 0.0, 0.03, 2.3], "340 to 360": [1.0, 0.006, 0.0, 0.02, 4.0], "360 to 380": [0.9, 0.003, 0.0, 0.02, 2.1], "380 to 400": [0.4, 0.002, 0.0, 0.02, 1.3]}}, "dielectric_response": {"method": "Perturbation theory in r²SCAN+rVV10 by our DFT code, on one shifted k-point, with the ions' part from the harmonic modes at Γ. One soft mode can dominate that part in a cell, so these are medians over every cell.", "known_error": "These weren't checked against measurements, and defect levels in a quenched cell's gap can inflate them. In 99 chalcogenide cells the electronic constant was a median 6% above that of a method in VASP, and the static one 9%.", "electronic_dielectric_constant": 7.3, "static_dielectric_constant": 9.93, "mean_born_charges_e": {"As": 1.72, "Ge": 2.51, "S": -1.35, "Se": -1.04}}, "run_times": ["r²SCAN+rVV10 relaxation, perturbation theory with a field and Allen–Feldman sums in our DFT code, 6 runs (100 atoms): 864 to 1,424 s each on 16 vCPUs (AMD EPYC)."]}